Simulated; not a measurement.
{"formula": "Ca3Ag2Au9", "space_group": "Immm", "property": "Mössbauer parameters", "of": {"nucleus": "197Au"}, "method": {"name": "r²SCAN", "program": "dft", "known_error": "Those of linear gold(I) were 11 to 38% too small, and those of square-planar gold(III) up to 1.9 mm/s off, most of all where the measured one is near zero."}, "notes": ["Spin–orbit coupling is left out, which can move the gradients at and beside Au. In our tests it moved some heavy elements' by next to nothing, and Bi's in Bi₂Se₃ by over half.", "The line was fitted to shifts from −1.47 to +2.45 mm/s, so one outside that range may be further off."], "values": {"sites": {"Au1": {"isomer_shift_mm_per_s": null, "quadrupole_splitting_mm_per_s": -1.77, "Vzz_1e21_V_per_m2": -16.7, "asymmetry": 0.04, "Vzz_axis": "along b"}, "Au2": {"isomer_shift_mm_per_s": null, "quadrupole_splitting_mm_per_s": 1.69, "Vzz_1e21_V_per_m2": 15.9, "asymmetry": 0.1, "Vzz_axis": "at 72° to its shortest bond (to Au)"}, "Au3": {"isomer_shift_mm_per_s": null, "quadrupole_splitting_mm_per_s": -1.91, "Vzz_1e21_V_per_m2": -16.7, "asymmetry": 0.7, "Vzz_axis": "towards a neighbouring Au"}}}, "structure": {"cell": {"a": 4.523, "b": 9.964, "c": 13.141}, "sites": [["Ca", "2a", 0, 0, 0], ["Ca", "4i", 0, 0, 0.2943], ["Ag", "4h", 0, 0.1783, 0.5], ["Au", "2d", 0.5, 0, 0.5], ["Au", "8l", 0, 0.2807, 0.1279], ["Au", "8l", 0, 0.3663, 0.337]], "relaxed_in": "r²SCAN", "starting_structure": "a calculated one from the Alexandria database"}, "ground_state": {"method": "r²SCAN", "program": "dft", "energy_above_hull_meV_per_atom": 34, "magnetic_order": "none"}, "notes_on_the_results": {"notes": ["The parameters are for atoms at rest. Velocities are for the γ ray of 77.3 keV. The splitting has the sign of eQVzz, for the ground level's tabulated quadrupole moment Q of +547 mb (Stone, IAEA, INDC(NDS)-0833, 2021). A site's number counts its element's sites in the structure's order.", "At Au1 the isomer shift comes out as +2.12 mm/s.", "At Au2 the isomer shift comes out as +3.06 mm/s.", "At Au3 the isomer shift comes out as +3.33 mm/s.", "By Löwdin's projections in the DFT code, Au1's d orbitals hold 9.77 electrons, and dxy + dx²−y² − (dxz + dyz)/2 − dz² is +0.02, with z along the axis of Vzz; Au2's d orbitals hold 9.77 electrons, and dxy + dx²−y² − (dxz + dyz)/2 − dz² is −0.02, with z along the axis of Vzz; Au3's d orbitals hold 9.75 electrons, and dxy + dx²−y² − (dxz + dyz)/2 − dz² is +0.01, with z along the axis of Vzz. These counts move charge from anions to cations, so they compare only between sites with like neighbours, and to about 0.03 electron. A positive imbalance makes Vzz more positive, but uneven p orbitals, which aren't counted, often outweigh it.", "The isomer shift is against a source in Pt, from the density at the nucleus by a straight line that is fitted to the measured shifts of 12 sites. It misses those by nearly a fifth of their range, so the shift isn't given as a value."]}, "run_times": {"this_property": ["r²SCAN single point with electric field gradients (14 atoms, 675 k-points): 2.7 min on 4 vCPUs (Intel Xeon).", "r²SCAN single point with electric field gradients on a coarser k-mesh as a check (14 atoms, 288 k-points): 64 s on 4 vCPUs (Intel Xeon).", "r²SCAN single point (14 atoms, 288 k-points): 18 s on 16 vCPUs (AMD EPYC).", "Together these used 20 vCPU-minutes."]}}